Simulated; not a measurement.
{"formula": "CsH5I2O6F4", "space_group": "P2_1/c", "property": "relaxed structure and formation energy", "method": {"name": "r²SCAN", "program": "dft", "known_error": "On oxides and halides in our tests, it missed measured formation enthalpies by 0.07 eV per atom and volumes by 1% on average. Its competing phases and elements may have used one too. Put on one zero, their energies agreed within 0.13 meV per atom in nine of ten, but about one magnetic run in fifty ended in another state."}, "notes": ["A learned potential took the relaxation's first steps, and DFT finished it. No distortion of lower symmetry was looked for, except any that an order of spins or orbitals brings, so the crystal may be unstable against one.", "The values with spin–orbit coupling rest on a further run, with no atom moved. All the others leave it out.", "The hull is built from a list of measured and predicted phases of these elements, in the same method. Most of those were relaxed by a learned potential and then loosely by DFT, which in a few left the potential's cell as it was.", "The formation energy leaves out zero-point energy, which matters with so much hydrogen.", "A label such as H1 counts that element's sites, in the structure's order.", "Our list of phases has no other structure of this formula, so none was compared.", "The gap in r²SCAN is typically 20 to 30% too narrow, by our tests.", "With spin–orbit coupling a gap in r²SCAN is usually too narrow, so it needn't be nearer the real one than the gap without."], "values": {"formation_energy_eV_per_atom": -1.235, "energy_above_hull_meV_per_atom": 0, "cohesive_energy_eV_per_atom": 3.2, "band_gap_eV": 4.53, "gap_is_direct": true, "least_direct_gap_eV": 4.53, "density_g_per_cm3": 3.78, "volume_Å3_per_atom": 13.77, "magnetic_order": "none", "formation_energy_with_spin_orbit_eV_per_atom": -1.228, "band_gap_with_spin_orbit_eV": 4.4, "least_direct_gap_with_spin_orbit_eV": 4.4, "dimensions_of_bonding": 3, "is_polar": false, "nearest_neighbours_Å": {"H–O": 0.99, "I–O": 1.77, "I–F": 2.0, "Cs–F": 3.08}, "neighbours": {"Cs": "8 F at 3.08 to 3.28 Å and 4 O (2 at 3.30 and 2 at 3.62 Å)", "H1": "2 O at 1.21 Å (180° apart)", "H2 and H3": "1 O at 0.99 to 1.00 Å, facing 1 O at 1.69 to 1.71 Å (O–H···O 173 to 175°)", "I": "2 O at 1.77 and 1.82 Å (101° apart) and 2 F at 2.00 and 2.01 Å", "O1": "3 H (1 at 0.99, 1 at 1.00 and 1 at 1.21 Å) and 1 Cs at 3.30 Å", "O2": "1 I at 1.77 Å and 1 Cs at 3.62 Å", "O3": "2 H at 1.69 and 1.71 Å (bonded to other atoms) and 1 I at 1.82 Å", "F1 and F2": "1 I at 2.00 to 2.01 Å and 2 Cs at 3.08 to 3.28 Å"}, "lowest_mixture_of_other_formulas": [{"formula": "H2O", "space_group": "Cmc2_1", "share_of_atoms": 0.389, "formation_energy_eV_per_atom": -1.045, "structure_is_from": "the Materials Project"}, {"formula": "CsIOF4", "space_group": "Pnma", "share_of_atoms": 0.389, "formation_energy_eV_per_atom": -1.903, "structure_is_from": "the Materials Project"}, {"formula": "HI3O8", "space_group": "P2_1/c", "share_of_atoms": 0.222, "formation_energy_eV_per_atom": -0.328, "structure_is_from": "the Materials Project"}], "energy_above_that_mixture_meV_per_atom": -16}, "measured": ["Measured at an unlisted temperature: a = 4.476 Å, b = 7.968 Å, c = 13.790 Å and β = 90.11° (Zhang et al., Chemistry of Materials, 2018; COD 4002890). The relaxed volume is 0.8% larger. In the measured cell, the relaxed fractional coordinates put every atom within 0.11 Å of its measured place.", "Measured: volume 13.66 Å³/atom (296 K, diffraction)."], "structure": {"cell": {"a": 4.501, "b": 7.914, "c": 13.92, "beta": 91.22}, "sites": [["Cs", "2a", 0, 0, 0], ["H", "2c", 0, 0, 0.5], ["H", "4e", 0.1696, 0.0751, 0.3933], ["H", "4e", 0.1878, 0.5778, 0.1048], ["I", "4e", 0.4859, 0.1892, 0.7058], ["O", "4e", 0.0044, 0.5992, 0.0659], ["O", "4e", 0.095, 0.2181, 0.7033], ["O", "4e", 0.486, 0.0273, 0.3363], ["F", "4e", 0.4824, 0.0947, 0.8396], ["F", "4e", 0.5091, 0.241, 0.0678]], "relaxed_in": "r²SCAN", "before_relaxation": {"source": "a measured one from the Crystallography Open Database", "space_group": "P2_1/c", "cell": {"a": 4.476, "b": 7.968, "c": 13.79, "beta": 90.11}, "sites": [["Cs", "2a", 0, 0, 0], ["H", "2c", 0, 0, 0.5], ["H", "4e", 0.1727, 0.0754, 0.3923], ["H", "4e", 0.1902, 0.5761, 0.1054], ["I", "4e", 0.4895, 0.1871, 0.7079], ["O", "4e", 0.001, 0.6014, 0.0652], ["O", "4e", 0.086, 0.2177, 0.7071], ["O", "4e", 0.493, 0.025, 0.3339], ["F", "4e", 0.489, 0.0995, 0.8405], ["F", "4e", 0.49, 0.242, 0.0726]]}}, "notes_on_the_results": {"notes": ["The formation energy is relative to bcc Cs, H₂ molecules, solid I₂, O₂ molecules and F₂ molecules.", "The relaxed crystal is itself among the listed phases, and the Materials Project or the COD lists a sample in its space group.", "No moments survive from a start with parallel spins.", "The band gap is direct, at the zone-boundary point k = (0.5, 0, 0). Here k is in the reciprocal axes of the conventional cell."]}, "run_times": {"relaxation_and_ground_state": ["The learned potential PET-MAD, first guess at the structure, which DFT may not use (36 atoms): 16 s on 4 vCPUs (AMD EPYC).", "r²SCAN single point, 2 runs (36 atoms): 14 s (24 k-points, spin-polarised) and 20 s (84 k-points) on 16 vCPUs (AMD EPYC).", "r²SCAN single point (36 atoms, 12 k-points): 14 s on 4 vCPUs (AMD EPYC).", "r²SCAN relaxation (36 atoms, 24 k-points, 8 steps): 19 s on 16 vCPUs (AMD EPYC).", "r²SCAN single point with band energies, 3 runs (36 atoms, 24 k-points): from 10 s (bands at 15 k-points) to 27 s (bands at 53 k-points) on 16 vCPUs (AMD EPYC), summing to 48 s.", "r²SCAN+SOC single point with band energies, 2 runs (36 atoms, 12 k-points): 23 s (with a search for the band edges over many further k-points) and 45 s (bands at 13 k-points) on 16 vCPUs (AMD EPYC).", "Together these used 47 vCPU-minutes."]}}